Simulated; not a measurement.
{"reaction": "SbH2(OtBu) → SbH2(OH) + Me2C=CH2", "what": "Loss of an alkene from OtBu in (tert-butoxo)dihydridoantimony, in the gas", "ligands": {"OtBu": "tert-butoxo", "OH": "hydroxo"}, "about": "Each species is calculated as one uncharged molecule in vacuum, in its lowest form found, whatever its form in a real solid, liquid or vapour. Molecules are chosen to fill series, and some have never been made.", "series": ["Loss of an alkene from OtBu in MH2(OtBu), in the gas", "Loss of an alkene from X in SbH2X, in the gas"], "method": {"program": "The DFT code, in Gaussian basis sets, with all electrons and scalar relativity (X2C).", "structures": "Shapes, conformers and spins were searched with the learned potential OrbMol-v2. The lowest few of each spin were then relaxed in PBE0-D3(BJ), which also gave the harmonic vibrations. That used x2c-TZVPPall on C and H, and the energies' basis on other atoms.", "energies": "Single points on those structures, each with a search for lower electronic states, in x2c-TZVPPall (quadruple zeta from K on) with added diffuse functions, and with no counterpoise correction. Open shells are unrestricted, and so is a singlet where that lowers it. Each species has the spin that is lowest in ωB97M-V, which is the main method. ωB97M(2) is a double hybrid.", "CCSD(T)": "On restricted Hartree–Fock orbitals, in x2c-TZVPPall, plus MP2's change on going to x2c-QZVPPall with added diffuse functions. Hf to Hg instead have cc-pwCVTZ-PP and cc-pwCVQZ-PP, with core potentials. The valence is correlated, with any shells just under it, and the rest is frozen. It isn't extrapolated to a complete basis.", "thermal_terms": "An ideal gas at 1 bar, of rigid rotors with PBE0-D3(BJ)'s unscaled harmonic vibrations. The entropy of modes under about 100 cm⁻¹ is damped by Grimme's formula. Only one conformer counts, so entropies and free energies of floppy molecules are rough. All the methods share these terms, and the spin–orbit shift.", "charges_and_bond_orders": "Intrinsic charges and spin populations come from the DFT code's own form of intrinsic atomic orbitals, and bond orders are Wiberg–Mayer indices in similar orbitals.", "spin_orbit_coupling": "Its shift is that of self-consistent two-component PBE0, in a triple-zeta basis with spin–orbit core potentials on heavy atoms. A light degenerate radical has its first-order lowering instead, and a free F, Cl or Br atom has its hydride's shift plus that lowering (an atom's from the DFT code's built-in PBE atom)."}, "check_against_measurements": "This kind of step is unchecked, as the check had no such case. On 16 measured enthalpies of reductive elimination (of H2, CH4, SiH4 or a halogen, mostly from groups 13 and 14), ωB97M-V is off by a mean of 11 kJ/mol (3.7%), and passes the marks that were set beforehand.", "check_of_the_search": "Of 139 random reactions that were searched again, with 2.5 times the effort and other random starts, 0 of 263 species and 2 of 32 saddles came out over 4 kJ/mol lower. The largest fall in a barrier was 41 kJ/mol (13%). The reaction enthalpies moved by a mean of 0.1 kJ/mol (0.04%). That leaves out 1 whose repeat hadn't ended.", "products_less_reactants": {"enthalpy_at_298_K_kJ_per_mol": {"ωB97M-V": 60.6, "PBE0-D3(BJ)": 65.2, "r²SCAN-D4": 61.9, "ωB97M(2)": 64.1, "CCSD(T)": 61.4}, "agreement": "The 5 values agree on its sign. They span 5 kJ/mol, or 8% of ωB97M-V's.", "its_parts_kJ_per_mol": {"ωB97M-V electronic energy": 69.5, "spin–orbit shift": 0.0, "PBE0-D3(BJ) zero-point energy": -11.9, "heating to 298 K": 3.0}, "PBE0-D3(BJ)_entropy_at_298_K_J_per_mol_K": 172, "ωB97M-V_Gibbs_energy_at_1_bar_kJ_per_mol": {"298 K": 9, "500 K": -26, "700 K": -62}, "D3(BJ)_dispersion's_part_of_PBE0's_value_kJ_per_mol": 14.7}, "barrier": {"path": "One step, in the reactant's spin, in which a hydrogen moves from the alkyl group's second carbon to the ligand's donor atom, whose bond to that group breaks. No other mechanism was searched, and one may be faster.", "search": "It's the lowest found in 24 tries with the learned potential OrbMol-v2, refined in PBE0-D3(BJ). Only the potential's own saddle, which lies close by, was followed downhill to both sides.", "check_against_measurements": "This kind of step is unchecked, as the check had no such case. A check on 9 measured activation energies (of β-hydride elimination from alkyls of B, Al and Ga, and of the decay of SiH4, Si2H6 and GeH4) missed its marks, as only 5 gave a saddle in PBE0. With ωB97M-V added for such saddles, 9 of the same cases give one, and ωB97M-V is off by a mean of 10 kJ/mol (6.3%), and most on Si2H6, whose saddle lies under its products. Its changes between like molecules are 83% off, and too few are clear for a verdict.", "from_the_separate_reactants_to_the_saddle_without_tunnelling": {"enthalpy_at_298_K_kJ_per_mol": {"ωB97M-V": 235.2, "PBE0-D3(BJ)": 223.2, "r²SCAN-D4": 205.4, "ωB97M(2)": 234.2, "CCSD(T)": 238.5}, "agreement": "The 5 values agree on its sign. They span 33 kJ/mol, or 14% of ωB97M-V's.", "its_parts_kJ_per_mol": {"ωB97M-V electronic energy": 255.3, "spin–orbit shift": 0.0, "PBE0-D3(BJ) zero-point energy": -21.9, "heating to 298 K": 1.8}, "PBE0-D3(BJ)_entropy_at_298_K_J_per_mol_K": 11, "ωB97M-V_Gibbs_energy_at_1_bar_kJ_per_mol": {"298 K": 232, "500 K": 230, "700 K": 229}, "D3(BJ)_dispersion's_part_of_PBE0's_value_kJ_per_mol": 1.8}, "saddle_in_PBE0-D3(BJ)": {"imaginary_wavenumber_cm⁻¹": 1617, "breaking": [{"bond": "C–H", "length_Å": 1.322, "order": 0.45}, {"bond": "O–C", "length_Å": 2.045, "order": 0.34}], "forming": [{"bond": "O–H", "length_Å": 1.297, "order": 0.35}], "moving_hydrogen's_intrinsic_charge_e": 0.33, "centre's_intrinsic_charge_e": 0.67, "atoms_Å": "Sb 0.000 0.000 0.000; H -1.218 -1.201 0.249; H 0.384 -0.705 -1.529; C -2.862 3.036 -1.189; C -2.886 1.758 -1.786; C -2.327 1.552 -3.147; C -3.770 0.694 -1.243; O -1.199 1.364 -0.699; H -1.802 2.508 -0.601; H -2.540 3.874 -1.797; H -3.600 3.253 -0.425; H -1.950 0.539 -3.280; H -3.133 1.713 -3.874; H -1.533 2.265 -3.358; H -3.352 -0.299 -1.400; H -3.960 0.842 -0.181; H -4.729 0.746 -1.771"}}, "rates": {"method": "Transition-state theory for this one path, with no tunnelling or recrossing. It's capped where the step or its reverse would outrun the collisions of hard spheres 5 Å across. It's the forward rate alone, in the high-pressure limit, so a small molecule at a reactor's pressure can be far slower, and a surface far faster. The rates aren't checked against measurements, and an error of 10 kJ/mol changes one 8-fold at 300 °C. The methods share their entropies, whose error can be tenfold too, and isn't in the spread.", "200 °C": {"log10_of_the_rate_per_s": {"ωB97M-V": -12.5, "PBE0-D3(BJ)": -11.1, "r²SCAN-D4": -9.2, "ωB97M(2)": -12.4, "CCSD(T)": -12.8}, "spread_across_methods_in_powers_of_ten": 3.7, "in_ωB97M-V": {"set_by": "the saddle", "ΔH_kJ_per_mol": 236, "log10_of_the_prefactor_of_exp(−ΔH/RT)_per_s": 13.6}}, "300 °C": {"log10_of_the_rate_per_s": {"ωB97M-V": -7.9, "PBE0-D3(BJ)": -6.8, "r²SCAN-D4": -5.2, "ωB97M(2)": -7.8, "CCSD(T)": -8.2}, "spread_across_methods_in_powers_of_ten": 3.0, "in_ωB97M-V": {"set_by": "the saddle", "ΔH_kJ_per_mol": 236, "log10_of_the_prefactor_of_exp(−ΔH/RT)_per_s": 13.6}}, "400 °C": {"log10_of_the_rate_per_s": {"ωB97M-V": -4.7, "PBE0-D3(BJ)": -3.7, "r²SCAN-D4": -2.4, "ωB97M(2)": -4.6, "CCSD(T)": -4.9}, "spread_across_methods_in_powers_of_ten": 2.6, "in_ωB97M-V": {"set_by": "the saddle", "ΔH_kJ_per_mol": 236, "log10_of_the_prefactor_of_exp(−ΔH/RT)_per_s": 13.7}}}, "species": [{"species": "SbH2(OtBu)", "name": "(tert-butoxo)dihydridoantimony", "formula": "C4H11OSb", "spin": "singlet", "starts_relaxed": {"by the learned potential": 32, "by DFT, until clearly higher": 3}, "in_PBE0-D3(BJ)": {"bonds_to_the_centre": [{"ligand": "H", "count": 2, "distances_Å": {"Sb–H": 1.722}, "bond_order": 0.94, "relaxed_force_constant_N_per_m": 213, "ligand's_intrinsic_charge_e": -0.13}, {"ligand": "OtBu", "count": 1, "distances_Å": {"Sb–O": 1.959}, "bond_order": 0.78, "relaxed_force_constant_N_per_m": 307, "ligand's_intrinsic_charge_e": -0.46}], "angles_degrees": {"H–Sb–H": [90], "H–Sb–O": [98, 99]}, "centre's_charge_e": {"intrinsic": 0.72, "Bader": 1.32}, "dipole_moment_D": 0.91, "highest_filled_level_eV": -7.36, "orbital_gap_eV": 6.46, "zero_point_energy_kJ_per_mol": 365.1, "entropy_at_298_K_J_per_mol_K": 392, "strongest_harmonic_infrared_bands_[cm⁻¹,km/mol]": [[708, 50], [964, 142], [1213, 133], [1913, 369], [3136, 84]], "atoms_Å": "Sb 0.000 0.000 0.000; H -1.698 0.083 -0.275; H -0.142 1.258 1.169; C 0.039 -0.807 3.511; C -0.649 -1.679 2.471; C -0.486 -3.150 2.826; C -2.123 -1.327 2.363; O 0.015 -1.540 1.211; H 1.097 -1.065 3.576; H -0.414 -0.947 4.495; H -0.046 0.250 3.252; H 0.573 -3.410 2.862; H -0.968 -3.774 2.073; H -0.933 -3.366 3.799; H -2.600 -1.917 1.579; H -2.263 -0.268 2.133; H -2.632 -1.531 3.307"}}, {"species": "SbH2(OH)", "name": "dihydrido(hydroxo)antimony", "formula": "H3OSb", "spin": "singlet", "starts_relaxed": {"by the learned potential": 24, "by DFT, until clearly higher": 4}, "in_PBE0-D3(BJ)": {"bonds_to_the_centre": [{"ligand": "H", "count": 2, "distances_Å": {"Sb–H": 1.722}, "bond_order": 0.95, "relaxed_force_constant_N_per_m": 215, "ligand's_intrinsic_charge_e": -0.13}, {"ligand": "OH", "count": 1, "distances_Å": {"Sb–O": 1.97}, "bond_order": 0.78, "relaxed_force_constant_N_per_m": 312, "ligand's_intrinsic_charge_e": -0.48}], "angles_degrees": {"H–Sb–H": [90], "H–Sb–O": [97]}, "centre's_charge_e": {"intrinsic": 0.73, "Bader": 1.33}, "dipole_moment_D": 1.4, "highest_filled_level_eV": -7.68, "orbital_gap_eV": 6.41, "zero_point_energy_kJ_per_mol": 69.9, "entropy_at_298_K_J_per_mol_K": 274, "strongest_harmonic_infrared_bands_[cm⁻¹,km/mol]": [[270, 92], [604, 125], [845, 39], [1916, 428], [3902, 69]], "atoms_Å": "Sb 0.000 0.000 0.000; H -0.934 -1.400 0.365; H -1.353 0.680 -0.821; O -0.278 0.923 1.717; H -1.193 0.901 2.002"}}, {"species": "Me2C=CH2", "name": "isobutene", "formula": "C4H8", "smiles": "C=C(C)C", "spin": "singlet"}], "run_times": ["search over shapes, conformers and spins, with the learned potential OrbMol-v2, 3 runs (5 to 17 atoms): 18 to 113 s each on 4 vCPUs (AMD EPYC, Intel Xeon).", "PBE0-D3(BJ) relaxations and vibrations, in the DFT code (17 atoms): 270 s on 8 vCPUs (AMD EPYC).", "single points in four functionals, with PBE0's charges and bond orders, in the DFT code, 2 runs (17 atoms): 111 to 117 s each on 8 vCPUs (AMD EPYC).", "PBE0-D3(BJ) relaxations and vibrations, in the DFT code, 2 runs (5 to 12 atoms): 16 to 72 s each on 4 vCPUs (AMD EPYC).", "single points in four functionals, with PBE0's charges and bond orders, in the DFT code, 2 runs (5 to 12 atoms): 33 to 53 s each on 4 vCPUs (AMD EPYC).", "PBE0 single points without and with spin–orbit coupling, in the DFT code, 4 runs (5 to 17 atoms): 4 to 23 s each on 4 vCPUs (AMD EPYC).", "CCSD(T) in a triple-zeta basis, and MP2 in a quadruple-zeta one, in the DFT code, 2 runs (17 atoms): 196 to 287 s each on 16 vCPUs (AMD EPYC).", "CCSD(T) in a triple-zeta basis, and MP2 in a quadruple-zeta one, in the DFT code, 2 runs (5 to 12 atoms): 9 to 16 s each on 8 vCPUs (AMD EPYC).", "search for the saddle point, with the learned potential OrbMol-v2 (17 atoms): 185 s on 4 vCPUs (AMD EPYC).", "PBE0-D3(BJ) saddle search and vibrations, in the DFT code (17 atoms): 139 s on 8 vCPUs (AMD EPYC)."]}